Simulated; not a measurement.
{"formula": "AgMgAsO4", "space_group": "I-4", "property": "lattice thermal conductivity", "of": {"temperature_K": 300}, "method": {"name": "the phonons' Boltzmann equation with three-phonon, four-phonon and isotope scattering, and wave-like tunnelling between branches, on forces from r²SCAN", "program": "The DFT code, phono3py 4.13 and FourPhonon 1.3, with our own scripts for the force constants", "known_error": "In our test of r²SCAN near 300 K on 7 crystals with such strongly damped phonons, it was typically a factor of 1.4 from the measured value, and mostly too low."}, "notes": ["The crystal is taken as perfectly ordered, and any mixing of its elements on one kind of site, as in a solid solution, would usually lower the conductivity, and greatly if their masses differ widely.", "The conductivity is a mean over directions, for the perfect lattice as it is at 0 K, whether or not that survives to this temperature.", "The force constants were fitted to the forces in 206 randomly displaced supercells, with Born charges found by perturbation theory with r²SCAN.", "The strongest bonds set the cubic forces' share, which says little of a loosely held atom.", "The carriers' medians are weighted by the heat that each mode carries, and that of the free path needn't be the product of the other two. These medians follow whichever modes still carry the heat, so more scattering can raise them.", "Branches are counted from the lowest at each wavevector.", "The phonons' mesh has 1,694 wavevectors, and a listed mode's share of the heat is that of all its equivalent wavevectors together. The modes nearest Γ also stand for the longer waves that the mesh misses, so their shares, and those of the lowest frequencies, depend on the mesh. The four-phonon rates are sampled at random, so the lifetime and share of a mode that is scattered mostly that way can be far off.", "Tunnelling between branches is in the conductivity, and is left out of the shares of the heat and of the medians.", "Wavevectors q are in the reciprocal axes of the conventional cell.", "The remaining notes are on the crystal's structure and ground state.", "r²SCAN puts Cu's and Ag's filled d levels too high, so such a compound's gap is typically 0.8 to 1.5 eV too narrow, and can close."], "caution": "Some of these results are doubtful; see the notes after them.", "values": {"conductivity_W_per_m_K": 1.9, "conductivity_by_axis_W_per_m_K": {"a": 2.0, "b": 2.0, "c": 1.8}, "isotopically_pure_conductivity_W_per_m_K": 1.9, "conductivity_in_100_nm_grains_W_per_m_K": 1.5, "conductivity_by_axis_within_one_100_nm_grain_W_per_m_K": {"a": 1.5, "b": 1.5, "c": 1.3}, "frequency_below_which_heat_is_carried_in_100_nm_grains_cm-1": {"50%": 44, "90%": 290}, "percent_of_heat_by_the_lowest_three_branches_in_100_nm_grains": 66, "lattice_thermal_diffusivity_mm2_per_s": 0.94, "isochoric_heat_capacity_MJ_per_m3_K": 2.01, "heat_carriers": {"median_free_path_nm": 15, "median_speed_km_per_s": 1.8, "median_lifetime_ps": 9.9, "percent_of_heat_capacity_that_carries_half_the_heat": 0.99}, "frequency_below_which_heat_is_carried_cm-1": {"50%": 35, "90%": 244}, "percent_of_heat_by_frequency_cm-1": {"0 to 50": 66, "50 to 100": 13, "100 to 150": 7, "150 to 200": 3, "200 to 250": 2, "250 to 300": 3, "300 to 350": 2, "over 350": 4}, "percent_of_heat_by_branch": {"1": 28, "2": 31, "3": 17, "4": 3, "5": 3, "6": 4, "7 to 21": 16}, "modes_that_carry_the_most_heat": [{"branch": 2, "at": "q = (1/11, 0, 0)", "equivalent_wavevectors": 4, "frequency_cm-1": 11, "speed_km_per_s": 1.9, "lifetime_ps": 140, "percent_of_heat": 4.9}, {"branch": 3, "at": "q = (1/11, 0, 0)", "equivalent_wavevectors": 4, "frequency_cm-1": 26, "speed_km_per_s": 4.4, "lifetime_ps": 21, "percent_of_heat": 3.9}, {"branch": 1, "at": "q = (1/11, 0, 0)", "equivalent_wavevectors": 4, "frequency_cm-1": 7, "speed_km_per_s": 1.5, "lifetime_ps": 170, "percent_of_heat": 3.9}, {"branch": 2, "at": "q = (1/11, 0, 1/7)", "equivalent_wavevectors": 8, "frequency_cm-1": 18, "speed_km_per_s": 2.2, "lifetime_ps": 38, "percent_of_heat": 3.1}, {"branch": 3, "at": "q = (1/11, 0, 1/7)", "equivalent_wavevectors": 8, "frequency_cm-1": 36, "speed_km_per_s": 3.9, "lifetime_ps": 10, "percent_of_heat": 2.8}, {"branch": 1, "at": "q = (1/11, 0, 1/7)", "equivalent_wavevectors": 8, "frequency_cm-1": 13, "speed_km_per_s": 1.5, "lifetime_ps": 65, "percent_of_heat": 2.6}, {"branch": 3, "at": "q = (0, 0, 1/7)", "equivalent_wavevectors": 2, "frequency_cm-1": 25, "speed_km_per_s": 3.9, "lifetime_ps": 27, "percent_of_heat": 2.2}, {"branch": 2, "at": "q = (0, 0, 1/7)", "equivalent_wavevectors": 2, "frequency_cm-1": 11, "speed_km_per_s": 1.8, "lifetime_ps": 110, "percent_of_heat": 1.9}], "heat_capacity_weighted_anharmonic_linewidth_percent_of_frequency": 4.1, "cubic_forces_at_classical_thermal_displacements_percent_of_harmonic": 17, "four_phonon_percent_of_heat_carrying_phonons_scattering": 21, "tunnelling_percent_of_conductivity": 12}, "structure": {"cell": {"a": 5.25, "c": 7.857}, "sites": [["Ag", "2a", 0, 0, 0], ["Mg", "2b", 0, 0, 0.5], ["As", "2c", 0, 0.5, 0.25], ["O", "8g", 0.1494, 0.2806, 0.3713]], "relaxed_in": "r²SCAN", "starting_structure": "a calculated one from the Alexandria database"}, "ground_state": {"method": "r²SCAN", "program": "dft", "energy_above_hull_meV_per_atom": 55, "magnetic_order": "none"}, "notes_on_the_results": {"notes": ["The conductivity would be 25% higher without four-phonon scattering, and unchanged in the relaxation-time approximation.", "Our own correction for the longest sound waves, which phono3py's mesh samples poorly, gives 12% of the conductivity.", "The grains' walls are taken to scatter every phonon. The conductivity in grains includes 0.23 W/(m K) of tunnelling, which was calculated again with the walls' scattering added to the modes' widths. The values by axis within one grain include tunnelling.", "Tunnelling isn't calculated again for the mean values without four-phonon scattering and with one isotope of each element, but is held at 0.23 W/(m K).", "By the fitted force constants, the lowest optical mode at Γ is 69 cm⁻¹, moving the atoms mostly along c, with 60% of its kinetic energy on Ag, 17% on O and 16% on As; and the lowest mode of the waves that double the cell, at q = (1/2, 0, 1/2), is 33 cm⁻¹, moving the atoms mostly along c, with 61% of its kinetic energy on Ag, 18% on As and 16% on O. Under 40 cm⁻¹ the fit can be off by tens of cm⁻¹, and can hide a weak instability. A mode can be low because its atoms are heavy, so these shares needn't show which atom is held most loosely.", "At 300 K its phonons are strongly damped. Heat then also shifts their frequencies, which is left out, and can change the value by a third or more.", "A separate calculation of its harmonic spectrum, by frozen waves, found no imaginary mode at its own wavevectors."]}, "run_times": {"this_property": ["Drawing of randomly displaced supercells: 2 s on 4 vCPUs (AMD EPYC).", "r²SCAN single point, 208 runs: from 6 s (21 atoms, 9 k-points) to 21 s (35 atoms, 9 k-points) on 4 vCPUs (AMD EPYC), summing to 45 min.", "r²SCAN single point, 2 runs (35 atoms, 16 k-points): 10 s each on 16 vCPUs (AMD EPYC).", "r²SCAN DFPT permittivity and Born charges with their ground state (7 atoms, 5×5×5 k-mesh, further k-points of its own for the field's response): 24 s on 4 vCPUs (AMD EPYC).", "phono3py and FourPhonon, phonon Boltzmann transport with three-phonon scattering and randomly sampled four-phonon processes, after a fit of force constants to given forces (7 atoms, 1,694 three-phonon q-points): 4.7 min on 16 vCPUs (AMD EPYC).", "Together these used 4.4 vCPU-hours."]}}